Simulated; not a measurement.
{"formula": "Rh3Sn2S2", "space_group": "R-3m", "property": "phonon-limited electrical resistivity", "method": {"name": "An attempt at harmonic phonons and their coupling to each spin's electrons by linear response in PBEsol, without spin–orbit coupling", "program": "dft", "known_error": "It leaves out magnons and disorder of the spins, and in our tests it gave 0.24 to 0.79 times the measured resistivities of seven magnets that are ordered at 300 K, and Fe's current a polarisation of 21%, against 77% measured in a film (arXiv:2412.20531)."}, "notes": ["It's in PBEsol since we don't run r²SCAN's linear response on magnets."], "caution": "The crystal's structure or ground state is in some doubt; see the notes after the results.", "structure": {"cell": {"a": 5.692, "c": 13.306}, "sites": [["Rh", "9d", 0.5, 0, 0.5], ["Sn", "3a", 0, 0, 0], ["Sn", "3b", 0, 0, 0.5], ["S", "6c", 0, 0, 0.2877]], "relaxed_in": "r²SCAN", "starting_structure": "a calculated one from the Materials Project"}, "values": {"resistivity_300K_microohm_cm": null}, "ground_state": {"method": "r²SCAN", "program": "dft", "energy_above_hull_meV_per_atom": 15, "magnetic_order": "ferromagnetic", "kind_of_order_is_decided_in_this_method": false}, "notes_on_the_results": {"notes": ["No value is given. PBEsol loses its moments, so the response would be of another state than the ground state's. Either state may be the real one.", "The remaining notes are on the crystal's structure and ground state.", "The magnetic order is undecided, since the lowest states are too close to rank with confidence. DFT often gives a metal weak moments that the real one lacks, so this one's may not be real."]}, "run_times": {"this_property": ["PBEsol single point, 3 runs (7 atoms): from 4 s (4×4×4 k-mesh, spin-polarised) to 19 s (9×9×9 k-mesh, spin-polarised) on 4 vCPUs (AMD EPYC), summing to 33 s.", "PBEsol relaxation (7 atoms, 7×7×7 k-mesh, 5 steps): 10 s on 4 vCPUs (AMD EPYC).", "Together these used 2.9 vCPU-minutes."]}}